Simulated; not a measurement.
{"formula": "Y3Cu2Au", "space_group": "P4/mmm", "property": "relaxed structure and formation energy", "method": {"name": "r²SCAN", "program": "dft", "known_error": "On alloys and other crystals with few anions or none in our tests, it missed measured formation enthalpies by 0.05 eV per atom and volumes by 1.5% on average. Its competing phases and elements may have used any of our builds. Put on one zero, their energies agreed within 0.13 meV per atom in nine of ten, but about one magnetic run in fifty ended in another state."}, "notes": ["A learned potential took the relaxation's first steps, and DFT finished it. No distortion of lower symmetry was looked for, except any that an order of spins or orbitals brings, so the crystal may be unstable against one.", "The values with spin–orbit coupling rest on a further run, with no atom moved. All the others leave it out.", "The hull is built from a list of measured and predicted phases of these elements, in the same method. Most of those were relaxed by a learned potential and then loosely by DFT, which in a few left the potential's cell as it was.", "In our tests the cohesive energies of 22 transition metals missed by 0.4 eV per atom on average, and a compound carries its elements' errors in proportion.", "The states at the Fermi level are averaged over about 0.1 eV.", "A label such as Y1 counts that element's sites, in the structure's order.", "The formation energy is relative to hcp Y (ferromagnetic in r²SCAN, unlike the real metal; the moments lower that metal by about 40 meV per Y atom), fcc Cu and fcc Au.", "Our list of phases has no other structure of this formula, so none was compared."], "structure": {"cell": {"a": 3.509, "c": 10.509}, "sites": [["Y", "1a", 0, 0, 0], ["Y", "2g", 0, 0, 0.3269], ["Cu", "2h", 0.5, 0.5, 0.1618], ["Au", "1d", 0.5, 0.5, 0.5]], "relaxed_in": "r²SCAN", "before_relaxation": {"source": "a calculated one from the Alexandria database", "space_group": "P4/mmm", "cell": {"a": 3.523, "c": 10.627}, "sites": [["Y", "1a", 0, 0, 0], ["Y", "2g", 0, 0, 0.3266], ["Cu", "2h", 0.5, 0.5, 0.1618], ["Au", "1d", 0.5, 0.5, 0.5]]}}, "values": {"formation_energy_eV_per_atom": -0.451, "energy_above_hull_meV_per_atom": 29, "cohesive_energy_eV_per_atom": 4.38, "band_gap_eV": 0.0, "states_at_fermi_level_per_eV_per_atom": 0.53, "unenhanced_sommerfeld_coefficient_mJ_per_K2_per_mol_of_atoms": 1.26, "density_g_per_cm3": 7.58, "volume_Å3_per_atom": 21.57, "magnetic_order": "none", "formation_energy_with_spin_orbit_eV_per_atom": -0.461, "band_gap_with_spin_orbit_eV": 0.0, "states_at_fermi_level_with_spin_orbit_per_eV_per_atom": 0.54, "dimensions_of_bonding": 3, "is_polar": false, "nearest_neighbours_Å": {"Y–Cu": 3.01, "Y–Au": 3.08}, "neighbours": {"Y1": "8 Cu at 3.01 Å and 6 Y (2 at 3.44 and 4 at 3.51 Å)", "Y2": "4 Cu at 3.03 Å, 4 Au at 3.08 Å and 6 Y (1 at 3.44, 4 at 3.51 and 1 at 3.64 Å)", "Cu": "8 Y (4 at 3.01 and 4 at 3.03 Å), 5 Cu (1 at 3.40 and 4 at 3.51 Å) and 1 Au at 3.55 Å", "Au": "8 Y at 3.08 Å, 4 Au at 3.51 Å and 2 Cu at 3.55 Å"}, "lowest_mixture_of_other_formulas": [{"formula": "YCu", "space_group": "Pnma", "share_of_atoms": 0.667, "formation_energy_eV_per_atom": -0.242, "structure_is_from": "the Materials Project"}, {"formula": "YAu", "space_group": "Cmcm", "share_of_atoms": 0.333, "formation_energy_eV_per_atom": -0.957, "structure_is_from": "the Materials Project"}], "energy_above_that_mixture_meV_per_atom": 29}, "notes_on_the_results": {"notes": ["No lower state came from starting with parallel spins."]}, "run_times": {"relaxation_and_ground_state": ["The learned potential PET-MAD, first guess at the structure, which DFT may not use (6 atoms): 13 s on 4 vCPUs (AMD EPYC).", "r²SCAN single point, 5 runs (6 atoms): from 7 s (256 k-points, light settings) to 14 s (726 k-points) on 4 vCPUs (AMD EPYC), summing to 53 s.", "r²SCAN relaxation (6 atoms, 288 k-points, 4 steps): 15 s on 4 vCPUs (AMD EPYC).", "r²SCAN single point with band energies (6 atoms, 384 k-points, bands at 164 k-points): 27 s on 4 vCPUs (AMD EPYC).", "r²SCAN single point with density of states (6 atoms, 128 k-points, 1,024-point k-mesh for the density of states): 17 s on 4 vCPUs (AMD EPYC).", "r²SCAN+SOC single point with density of states (6 atoms, 128 k-points, 1,024-point k-mesh for the density of states): 14 s on 16 vCPUs (AMD EPYC).", "Together these used 12 vCPU-minutes."]}}